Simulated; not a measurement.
{"formula": "Ca3Zn4Si2", "space_group": "C2/m", "property": "orbital make-up of the electronic states", "method": {"name": "r²SCAN, with Löwdin's projections of the states", "program": "our DFT code", "known_error": "In our tests on 61 crystals, our DFT code and VASP agreed within 0.05 eV on a centre and 1 point on a share nine times in ten, but another choice of orbitals often changes a share by 10 to 60% of itself, and typically moves a centre by 0.1 eV, or by 0.3 for an early metal's d and 0.7 for a metal's p."}, "notes": ["Our DFT code projects the states on free atoms' orbitals, made orthogonal by Löwdin's method, and our own script averages over energy, so counts and shares are approximate.", "A shell's centre is the mean energy of the middle 80% of its filled states, over all its element's atoms, and its marks are the means around their 10% and 90% points. Its count includes its share of the bonds, so a formally empty shell has one too.", "In our tests against measurement (in arXiv:1505.05245 and arXiv:2007.11150), r²SCAN put the d states of Zn and Cd 1.6 to 3.2 eV too high.", "Energies are from the Fermi level, and states are counted down to −17 eV. A shell may have gaps between its marks, so its centre is a mean and needn't be a level. Weight in a distant band can pull a mark far out, and the centre too.", "Densities of states are of both spins, and are converged to about 5%, except beside narrow peaks and in dips. Those at the Fermi level are averaged over about 0.1 eV, so beside a steep edge they take in its tail.", "The empty d shell of Ca is projected on for the shares, and not for the counts.", "The d shell of Ca is wide enough to take in part of the neighbours' states, so its weight at the Fermi level can be too high."], "caution": "Some of these results are doubtful; see the notes after them.", "structure": {"cell": {"a": 10.939, "b": 4.237, "c": 8.47, "beta": 105.61}, "sites": [["Ca", "2a", 0, 0, 0], ["Ca", "4i", 0.3303, 0, 0.3401], ["Zn", "4i", 0.0496, 0, 0.3826], ["Zn", "4i", 0.2789, 0, 0.9387], ["Si", "4i", 0.3926, 0, 0.7267]], "relaxed_in": "r²SCAN", "starting_structure": "a calculated one from the Alexandria database"}, "values": {"filled_shells": {"Zn 3d": {"electrons_per_atom": 10.0, "centre_eV": -7.53, "lower_mark_eV": -7.9, "upper_mark_eV": -7.2}, "Si 3p": {"electrons_per_atom": 4.3, "centre_eV": -2.27, "lower_mark_eV": -5.3, "upper_mark_eV": -0.8}}, "states_at_the_fermi_level_per_eV_per_atom": 0.3, "mean_states_per_eV_per_atom_in_ranges_from_the_fermi_level": {"−1.5 to 0 eV": 0.43, "−0.3 to 0 eV": 0.32, "0 to 0.3 eV": 0.3, "0 to 1.5 eV": 0.41}, "shares_at_the_fermi_level_percent": {"Ca 3d": 40, "Si 3p": 14, "Zn 3d": 1, "the rest": 45}, "states_at_the_fermi_level_per_eV_per_atom_of_its_element": {"Ca 3d": 0.36, "Zn 3d": 0.005, "Si 3p": 0.19}}, "ground_state": {"method": "r²SCAN", "program": "our DFT code", "energy_above_hull_meV_per_atom": 25, "magnetic_order": "none"}, "notes_on_the_results": {"notes": ["Within 1.5 eV of the Fermi level the density of states, per eV and atom and averaged over about 0.1 eV, is highest (0.61) at −1.10 eV. It stays above half of that from −2.53 to −0.73 eV, which reaches beyond those 1.5 eV. Within 1.5 eV of the Fermi level it is lowest (0.24) at −0.60 eV.", "The rest of the states lies in shells that aren't named, such as most elements' outer s, or in no orbital, as between the atoms. At the Fermi level it is so large that the named shells are a poor description. Most metals' empty p shells aren't projected on, so their neighbours' counts and shares take in part of that weight."]}, "run_times": {"this_property": ["Our DFT code, r²SCAN single point with density of states, 2 runs (9 atoms, 405 k-points, 2,312-point k-mesh for the density of states): 37 to 40 s each on 16 vCPUs (AMD EPYC).", "Of these, the runs added for the analysis of the shells (methods run: r²SCAN) used 9.9 vCPU-minutes.", "Of these, the runs added for the analysis of the Fermi level (methods run: r²SCAN) used 11 vCPU-minutes.", "A calculation may also rest on runs that weren't added for it."]}}